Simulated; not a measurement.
{"material": "amorphous Hf₀.₉Sc₀.₁O₁.₆₇N₀.₁₉ on GaN", "family": "amorphous insulators on GaN and silicon carbide", "design": {"channel": "GaN", "host": "Hf", "guest": "Sc", "share": 0.1, "nitrogen": 0.1}, "what": "one cell of amorphous Hf₀.₉Sc₀.₁O₁.₆₇N₀.₁₉", "formula": "Hf32Sc4N6O61", "method": "Quenched from the melt with the learned potential PET-MAD, which also gave the vibrations, and relaxed with its cell in r²SCAN (our DFT code). The gap with vibrations is from one snapshot, so its difference from the gap at rest is noisy. A gap is at Γ. It passes over one filled level for every 20 anions, and up to as many empty ones that are spread over fewer than ten atoms. The optical permittivity is from r²SCAN in VASP.", "check_against_measurements": {"summary": "Barriers for holes were compared with 18 photoemission values from three groups, mostly of simple oxides on GaN. A change of insulator within one group's values was 0.63 eV off, against 1.03 eV for predicting no change, but among the metal oxides alone it was hardly better than predicting no change. Barriers for electrons failed the same check (1.6 eV off, no better than no change), and oxynitrides, the interface's own dipole and the other properties are unchecked.", "properties": {"barrier for holes": {"bar": "missed, with an error in a change of 0.63 eV, where 0.5 was allowed and predicting no change gives 1.03", "least_change_taken_as_resolved": "0.65 eV"}}, "failed": {"barrier for electrons": "an error in a change of 1.63 eV, against a bar of 0.50 and 1.60 for predicting no change"}}, "known_limit": "Against 12 measured cases on GaN and SiC, ten of this method's conduction edges were within about 0.8 eV, as often high as low. MgO's was about 3 eV too low, and that of an oxide of Al and Ti 1.5 eV too high. So a change in the barrier for electrons between insulators was no better than predicting none.", "caveats": ["By our own rule, a cell is partly crystallised if its cations' strongest Bragg peak is over half a perfect crystal's. Glassy ones have 0.15 to 0.4 of it, and some lie between.", "The hybrid's gaps of these glasses can miss those of real films by about 2 eV either way. Silica's is 9.9 eV against a measured 8.9 (Afanas'ev and Stesmans, 2000), and MgO's barriers on GaN are 2.3 eV for holes and 0.1 for electrons, against a measured 1.2 and 2.8 (Supardan and colleagues, 2019)."], "quench_ps": 14.1, "partly_crystallised": false, "density_g_cm3": 8.659, "optical_permittivity_zz": 4.321, "gap_ev": {"r2scan": 3.894, "hse06": 4.864, "dielectric_dependent_pbe0": 5.46, "dielectric_dependent_pbe0_with_vibrations": 5.211}, "cations": {"Hf": {"anions_around": 6.344, "median_bond_angstrom": 2.108}, "Sc": {"anions_around": 5.75, "median_bond_angstrom": 2.104}}, "largest_force_left_ev_angstrom": 0.028, "structure_from_learned_potential": {"lattice_angstrom": [[11.045, 0.0, 0.0], [0.0, 11.045, 0.0], [0.0, 0.0, 11.045]], "sites_fractional": [["Hf", 0.7255, 0.8353, 0.55], ["O", 0.4859, 0.3195, 0.883], ["Hf", 0.2121, 0.8939, 0.8421], ["Sc", 0.6467, 0.2435, 0.155], ["Hf", 0.8513, 0.8333, 0.0911], ["Hf", 0.1875, 0.3435, 0.5834], ["O", 0.7802, 0.8209, 0.9185], ["O", 0.6138, 0.6939, 0.6198], ["O", 0.3087, 0.9996, 0.4187], ["O", 0.333, 0.9117, 0.9868], ["O", 0.0858, 0.4702, 0.4902], ["O", 0.0454, 0.6726, 0.3782], ["Hf", 0.6271, 0.2633, 0.4999], ["O", 0.9058, 0.9915, 0.9878], ["Hf", 0.5767, 0.0863, 0.7289], ["O", 0.0237, 0.1356, 0.4944], ["O", 0.8631, 0.4503, 0.5785], ["Hf", 0.3306, 0.0746, 0.5904], ["O", 0.4816, 0.6791, 0.1273], ["Hf", 0.4054, 0.8364, 0.4202], ["Hf", 0.7301, 0.5526, 0.6469], ["Hf", 0.1519, 0.0964, 0.3588], ["O", 0.2111, 0.3392, 0.9038], ["O", 0.4242, 0.4131, 0.1635], ["O", 0.1851, 0.4849, 0.1533], ["O", 0.3197, 0.7608, 0.8004], ["Sc", 0.467, 0.7727, 0.6983], ["O", 0.915, 0.0904, 0.7048], ["O", 0.3036, 0.4777, 0.6003], ["O", 0.2556, 0.2157, 0.4631], ["O", 0.7696, 0.5964, 0.3167], ["Hf", 0.3803, 0.2836, 0.2841], ["O", 0.0502, 0.3264, 0.7022], ["Sc", 0.3945, 0.7356, 0.9759], ["Hf", 0.034, 0.0663, 0.0876], ["Hf", 0.1959, 0.6212, 0.4889], ["O", 0.6641, 0.0894, 0.4259], ["O", 0.7001, 0.8618, 0.1938], ["O", 0.2651, 0.2173, 0.6942], ["Hf", 0.3375, 0.5951, 0.2125], ["Hf", 0.8028, 0.4768, 0.1605], ["O", 0.0289, 0.239, 0.0314], ["Hf", 0.8154, 0.98, 0.8208], ["O", 0.472, 0.3408, 0.4253], ["N", 0.9665, 0.4624, 0.0532], ["Hf", 1.0, 0.6943, 0.7582], ["O", 0.2231, 0.722, 0.129], ["O", 0.3756, 0.6888, 0.5452], ["O", 0.1786, 0.9746, 0.674], ["N", 0.727, 0.6342, 0.0857], ["Hf", 0.0976, 0.6113, 0.0344], ["Hf", 0.0201, 0.3736, 0.892], ["O", 0.5413, 0.7366, 0.8705], ["O", 0.6031, 0.8436, 0.4098], ["N", 0.9837, 0.7159, 0.1307], ["O", 0.8171, 0.2486, 0.4694], ["O", 0.9964, 0.1652, 0.2548], ["Hf", 0.6954, 0.6572, 0.9089], ["O", 0.4925, 0.6309, 0.3462], ["O", 0.8341, 0.6822, 0.5443], ["O", 0.1093, 0.7063, 0.621], ["Hf", 0.3637, 0.3918, 0.9904], ["Hf", 0.4522, 0.5182, 0.4877], ["O", 0.9545, 0.937, 0.2096], ["N", 0.6845, 0.246, 0.6769], ["O", 0.4315, 0.9132, 0.5894], ["O", 0.1466, 0.0534, 0.9262], ["O", 0.2092, 0.24, 0.2385], ["O", 0.8528, 0.9511, 0.4749], ["Hf", 0.0128, 0.9683, 0.5819], ["O", 0.3463, 0.1888, 0.0336], ["Hf", 0.9181, 0.5501, 0.428], ["Hf", 0.6025, 0.0009, 0.2825], ["O", 0.0689, 0.5493, 0.8544], ["Hf", 0.8529, 0.1052, 0.3687], ["N", 0.674, 0.9375, 0.697], ["Hf", 0.0604, 0.3511, 0.1808], ["O", 0.9252, 0.8619, 0.7102], ["O", 0.4914, 0.1553, 0.5768], ["O", 0.1799, 0.9935, 0.191], ["Hf", 0.2762, 0.1658, 0.8709], ["O", 0.7157, 0.3589, 0.0318], ["O", 0.6836, 0.1162, 0.8785], ["Hf", 0.6308, 0.6968, 0.2376], ["O", 0.087, 0.9253, 0.4155], ["O", 0.3992, 0.0516, 0.7853], ["O", 0.8572, 0.3307, 0.8232], ["O", 0.2636, 0.7385, 0.348], ["O", 0.6498, 0.4993, 0.8093], ["O", 0.0848, 0.7799, 0.8973], ["N", 0.4908, 0.1462, 0.2269], ["Hf", 0.0953, 0.8068, 0.2564], ["O", 0.8343, 0.6268, 0.787], ["O", 0.6966, 0.3609, 0.2665], ["Hf", 0.6714, 0.3215, 0.8562], ["O", 0.7482, 0.1018, 0.2111], ["O", 0.9382, 0.4262, 0.2906], ["O", 0.3035, 0.4985, 0.3682], ["Sc", 0.3546, 0.0226, 0.13], ["O", 0.4473, 0.9032, 0.245], ["O", 0.614, 0.4542, 0.5453], ["Hf", 0.882, 0.2643, 0.6458], ["O", 0.3249, 0.5656, 0.9823]]}, "structure_after_r2scan": {"lattice_angstrom": [[11.127, 0.443, 0.205], [0.443, 10.751, 0.018], [0.205, 0.018, 11.166]], "sites_fractional": [["Hf", 0.6988, 0.8678, 0.5428], ["O", 0.4993, 0.3019, 0.8747], ["Hf", 0.1864, 0.8823, 0.8278], ["Sc", 0.6256, 0.2722, 0.1716], ["Hf", 0.851, 0.8261, 0.0882], ["Hf", 0.1791, 0.3332, 0.5824], ["O", 0.8143, 0.8114, 0.9055], ["O", 0.6092, 0.7283, 0.6492], ["O", 0.3056, 0.9874, 0.4174], ["O", 0.3128, 0.9246, 0.9746], ["O", 0.0812, 0.4639, 0.4807], ["O", 0.0353, 0.6821, 0.3834], ["Hf", 0.6369, 0.2634, 0.5087], ["O", 0.8987, 0.992, 0.9984], ["Hf", 0.5798, 0.1235, 0.7509], ["O", 0.0559, 0.1597, 0.5217], ["O", 0.8498, 0.4534, 0.5606], ["Hf", 0.3486, 0.0702, 0.5822], ["O", 0.4828, 0.6548, 0.1131], ["Hf", 0.405, 0.8149, 0.4164], ["Hf", 0.7149, 0.5693, 0.6409], ["Hf", 0.1532, 0.1001, 0.3649], ["O", 0.2112, 0.3194, 0.9053], ["O", 0.4331, 0.3917, 0.1517], ["O", 0.1932, 0.4705, 0.1515], ["O", 0.3342, 0.7711, 0.7973], ["Sc", 0.4885, 0.8429, 0.7412], ["O", 0.9117, 0.0966, 0.7038], ["O", 0.2937, 0.4638, 0.5875], ["O", 0.275, 0.2157, 0.4569], ["O", 0.7647, 0.6136, 0.303], ["Hf", 0.3677, 0.2872, 0.2966], ["O", 0.0444, 0.3354, 0.7037], ["Sc", 0.3808, 0.7347, 0.9756], ["Hf", 0.0255, 0.0598, 0.0938], ["Hf", 0.1842, 0.6151, 0.4843], ["O", 0.6671, 0.0463, 0.4384], ["O", 0.6925, 0.8729, 0.1779], ["O", 0.2652, 0.2045, 0.6964], ["Hf", 0.3421, 0.5853, 0.2045], ["Hf", 0.8046, 0.4837, 0.1588], ["O", 0.0266, 0.2334, 0.0414], ["Hf", 0.8234, 0.9905, 0.8267], ["O", 0.4924, 0.3331, 0.4106], ["N", 0.9734, 0.4635, 0.0544], ["Hf", 0.9938, 0.6885, 0.771], ["O", 0.2307, 0.7181, 0.1211], ["O", 0.3548, 0.6799, 0.5323], ["O", 0.1968, 0.9688, 0.6612], ["N", 0.7364, 0.6492, 0.0758], ["Hf", 0.1086, 0.6015, 0.0308], ["Hf", 0.0218, 0.3631, 0.8935], ["O", 0.546, 0.7781, 0.9035], ["O", 0.5977, 0.8253, 0.3924], ["N", 0.9955, 0.7181, 0.1349], ["O", 0.8187, 0.2203, 0.4703], ["O", 0.9938, 0.1622, 0.2653], ["Hf", 0.6979, 0.6732, 0.9042], ["O", 0.4836, 0.6279, 0.3377], ["O", 0.8031, 0.6954, 0.5279], ["O", 0.0946, 0.69, 0.6259], ["Hf", 0.364, 0.3705, 0.9833], ["Hf", 0.4423, 0.5102, 0.4818], ["O", 0.9333, 0.9394, 0.2218], ["N", 0.6922, 0.2659, 0.6808], ["O", 0.458, 0.908, 0.5681], ["O", 0.1253, 0.0503, 0.9128], ["O", 0.2114, 0.2261, 0.2358], ["O", 0.8628, 0.9432, 0.5046], ["Hf", 0.022, 0.98, 0.5906], ["O", 0.3537, 0.1708, 0.0197], ["Hf", 0.906, 0.5635, 0.4201], ["Hf", 0.5938, 0.0004, 0.2828], ["O", 0.0678, 0.5375, 0.8562], ["Hf", 0.8525, 0.0723, 0.3577], ["N", 0.6772, 0.9589, 0.7137], ["Hf", 0.0625, 0.3489, 0.182], ["O", 0.987, 0.8818, 0.7475], ["O", 0.5036, 0.163, 0.5868], ["O", 0.1719, 0.9831, 0.1901], ["Hf", 0.2747, 0.1349, 0.8703], ["O", 0.7128, 0.3677, 0.0411], ["O", 0.7007, 0.1328, 0.8873], ["Hf", 0.6145, 0.7098, 0.2248], ["O", 0.0734, 0.9428, 0.4113], ["O", 0.4178, 0.0358, 0.7744], ["O", 0.8613, 0.3305, 0.8268], ["O", 0.2539, 0.7317, 0.3399], ["O", 0.6451, 0.5175, 0.8153], ["O", 0.0971, 0.7546, 0.9073], ["N", 0.4754, 0.1406, 0.2298], ["Hf", 0.0946, 0.806, 0.2562], ["O", 0.8331, 0.622, 0.7675], ["O", 0.6981, 0.3808, 0.2707], ["Hf", 0.6839, 0.3383, 0.8665], ["O", 0.7309, 0.1151, 0.2293], ["O", 0.9364, 0.4315, 0.2889], ["O", 0.306, 0.4822, 0.357], ["Sc", 0.35, 0.0161, 0.1317], ["O", 0.4536, 0.8821, 0.2311], ["O", 0.6015, 0.4637, 0.5516], ["Hf", 0.886, 0.2742, 0.6384], ["O", 0.3208, 0.553, 0.9726]]}, "run_times": ["r²SCAN and HSE06 on the channel's crystal in our DFT code (4 atoms): 11 s on 16 vCPUs (Intel Xeon).", "melt, quench and vibrations of the glass with PET-MAD, 6 runs (103 atoms): 1,043 to 2,090 s each on 4 vCPUs (AMD EPYC, Intel Xeon).", "r²SCAN relaxation of the glass in our DFT code, 6 runs (103 atoms): 337 to 747 s each on 16 vCPUs (AMD EPYC, Intel Xeon).", "levels of the glass in our DFT code, once with HSE06 and twice with dielectric-dependent PBE0, 6 runs (103 atoms): 491 to 1,050 s each on 16 vCPUs (AMD EPYC, Intel Xeon).", "melt and quench of the insulator on the channel with PET-MAD, 10 runs (285 atoms): 901 to 3,392 s each on 16 vCPUs (AMD EPYC, Intel Xeon).", "r²SCAN relaxation of the stack in our DFT code, 10 runs (375 atoms): 395 to 2,029 s each on 16 vCPUs (AMD EPYC, Intel Xeon)."]}